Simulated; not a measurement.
{"formula": "SrMgPdSn2", "space_group": "P4/nmm", "property": "surface energy and work function", "of": {"face": "(0 0 1)", "terminations": ["Pd, with 2 Sn at 1.40 Å beneath it as cut", "Sr, with Sn at 1.31 Å beneath it as cut"]}, "method": {"name": "r²SCAN on a slab", "program": "dft", "known_error": "In our r²SCAN tests, work functions were 0.2 eV too low on average and up to 0.7 (37 faces of 16 crystals), and five elements' mean surface energies within 21% of measurement; compounds' are untested."}, "notes": ["The surface stress is rough: in our test on one face of a metal, it went from 0.8 to 1.9 N/m with the mesh and the thickness.", "The cut breaks 18.5 Sr–Pd (3.56 Å), 18.5 Sr–Sn (3.61 Å) and 4.6 Pd–Sn (2.66 Å) bonds per nm², for the two new faces together.", "The slab's two sides differ, so its energy and stress are their means, and any pair of numbers is in the order of the terminations.", "The slab is bare and stoichiometric. A learned potential (PET-OMat) chose its cut and starting positions, from which r²SCAN relaxed it, with its middle held. A reconstruction may have been missed, and no other thickness was tried.", "The values leave out spin–orbit coupling."], "values": {"mean_surface_energy_J_per_m2": 0.93, "work_function_eV": [4.62, 2.34], "mean_tensile_surface_stress_averaged_over_directions_N_per_m": 0.5, "outer_atoms_move_out_from_slab_middle_A": [{"Pd": -0.07}, {"Sr": -0.36}]}, "structure": {"origin_choice": 2, "cell": {"a": 4.652, "c": 11.728}, "sites": [["Sr", "2c", 0.25, 0.25, 0.2649], ["Mg", "2a", 0.75, 0.25, 0], ["Pd", "2c", 0.25, 0.25, 0.6194], ["Sn", "2b", 0.75, 0.25, 0.5], ["Sn", "2c", 0.25, 0.25, 0.8466]], "relaxed_in": "r²SCAN", "starting_structure": "a calculated one from the Open Quantum Materials Database", "slab": {"atoms": 10, "thickness_A": 11.7, "surface_cell": {"a": 4.65, "b": 4.65, "gamma": 90.0}}}, "ground_state": {"method": "r²SCAN", "program": "dft", "energy_above_hull_meV_per_atom": 8, "magnetic_order": "none"}, "notes_on_the_results": {"notes": ["Another cut of this face gives 0.98 J/m², as the mean of its two sides."]}, "run_times": {"this_property": ["The learned potential PET-OMat, first guess at the structure, which DFT may not use (10 atoms): 11 s on 4 vCPUs (AMD EPYC).", "The learned potential PET-OMat, screening and relaxations of candidate slabs, 4 runs (at most 112 atoms): from 23 s (1 face) to 3.4 min (13 faces) on 16 vCPUs, summing to 5.0 min.", "r²SCAN relaxation in a fixed cell, 4 runs (cell with vacuum): from 12 s (10 atoms, 64 k-points, 4 steps) to 68 s (30 atoms, 32 k-points, 5 steps) on 16 vCPUs, summing to 2.5 min.", "r²SCAN single point, 7 runs: from 12 s (10 atoms, 840 k-points) to 2.0 min (30 atoms, 60 k-points, cell with vacuum) on 16 vCPUs, summing to 6.0 min.", "r²SCAN single point (10 atoms, 144 k-points, cell with vacuum): 33 s on 4 vCPUs (AMD EPYC).", "Together these used 3.6 vCPU-hours.", "These runs were for 4 cuts of its faces together."]}}